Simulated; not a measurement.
{"formula": "In2Sn2Te5", "space_group": "C2/m", "property": "effective masses", "method": {"name": "r²SCAN+rVV10 without spin–orbit coupling or phonons, as the bare bands' conductivity masses, averaged over each edge's carriers at 300 K", "program": "The DFT code and BoltzTraP2 26.3.1"}, "notes": ["A carrier's mass is the harmonic mean over directions.", "The distance to the next band is the least at one k-point, among the states within 0.1 eV of the edge.", "Spin–orbit coupling on its heavy atoms can change the masses markedly.", "Coordinates of k are in the reciprocal axes of the conventional cell."], "caution": "Some of these results are doubtful; see the notes after them.", "values": {"electron_mass_mₑ": 0.28, "electron_masses_by_direction_mₑ": {"at 10° from [10−1]": 0.17, "along b": 0.3, "at 9° from [101]": 0.65}, "electron_density_of_states_mass_mₑ": 0.93, "effective_density_of_conduction_states_at_300_K_per_cm3": 2.3e+19, "conduction_bottom_at": "zone-boundary point k = (0.5, 0.5, −0.5)", "distance_to_the_next_conduction_band_eV": 0.65, "hole_mass_mₑ": 0.34, "hole_masses_by_direction_mₑ": {"at 2° from c": 0.22, "along b": 0.3, "at 2° from the normal to the bc plane": 0.94}, "hole_density_of_states_mass_mₑ": 0.42, "effective_density_of_valence_states_at_300_K_per_cm3": 6.9e+18, "valence_top_at": "zone-boundary point k = (1, 0, 0)", "distance_to_the_next_valence_band_eV": 1.02}, "structure": {"cell": {"a": 15.241, "b": 4.433, "c": 11.533, "beta": 123.96}, "sites": [["In", "4i", 0.217, 0, 0.6023], ["Sn", "4i", 0.4007, 0, 0.0739], ["Te", "2a", 0, 0, 0], ["Te", "4i", 0.1829, 0, 0.812], ["Te", "4i", 0.3965, 0, 0.5833]], "relaxed_in": "r²SCAN+rVV10", "starting_structure": "a calculated one from the Alexandria database"}, "ground_state": {"method": "r²SCAN+rVV10", "program": "dft", "energy_above_hull_meV_per_atom": 98, "magnetic_order": "none"}, "notes_on_the_results": {"notes": ["The gap of these bands, 0.14 eV, is well under HSE06's with spin–orbit coupling, 0.29, so a light band's mass is probably too light.", "The remaining notes are on the crystal's structure and ground state.", "In r²SCAN+rVV10, a gap as narrow as this crystal's is often half the real one, or less."], "on_the_method": {"known_error": "These bands' gap is far from HSE06's, which our tests don't cover, and a light band's mass can then be off by a factor of two or more."}}, "run_times": {"this_property": ["r²SCAN+rVV10 single point with band energies, 6 runs (9 atoms, 81 k-points): from 11 s (bands at 55 k-points) to 18 s (bands at 320 k-points) on 16 vCPUs (AMD EPYC), summing to 95 s.", "r²SCAN+rVV10 single point with band energies (9 atoms, 81 k-points, bands at 1 k-point): 11 s on 4 vCPUs (AMD EPYC).", "BoltzTraP2, band interpolation and Boltzmann transport (9 atoms, 2 bands, 688 irreducible k-points): 21 s on 4 vCPUs (AMD EPYC).", "Together these used 27 vCPU-minutes."]}}